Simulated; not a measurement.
{"formula": "Er3NiGaS7", "space_group": "P6_3", "property": "piezoelectric response", "method": {"name": "r²SCAN, from the Berry phases and stresses of strained cells, the Born charges and the vibrations at Γ, at 0 K, with those charges from Berry phases, and with the electronic permittivity in HSE06, in its magnetic order", "program": "our DFT code", "known_error": "In our tests of r²SCAN on three crystals like wurtzite, d₃₃ was 2 to 20% from the measured one, and a soft crystal's coefficients, or those whose electrons' and atoms' parts largely cancel, can be much further off; none of those tests used our PAW files with 4f in the core or was on a magnet."}, "notes": ["The coefficients are the independent ones of one domain, in Voigt's notation, with x along a and y in the plane of a and b. e is for a held strain, and d for a free crystal. Both change sign in the inverted crystal.", "The remaining notes are on the crystal's structure and ground state.", "Er is calculated as trivalent, with its 4f electrons held in the core, so their moment and levels are left out. Its PAW file is pslibrary's, regenerated with an added f projector that was set by agreement with VASP.", "r²SCAN can choose the wrong magnetic order, or give one to a crystal that really has none."], "caution": "Some of these results are doubtful; see the notes after them.", "values": {"largest_longitudinal_e_C_per_m2": 0.85, "largest_longitudinal_d_pC_per_N": 8.6, "largest_shear_d_pC_per_N": 9.1, "size_of_hydrostatic_d_pC_per_N": 4.2, "largest_longitudinal_g_mV_m_per_N": 62.1, "largest_thickness_coupling_k2_percent": 4.3, "largest_shear_thickness_coupling_k2_percent": 2.2, "largest_clamped_film_e31f_C_per_m2": 0.44, "largest_harvesting_figure_GPa": 1.5, "e_C_per_m2": {"e14": 0.03, "e15": 0.15, "e31": -0.06, "e33": -0.85}, "d_pC_per_N": {"d14": 0.8, "d15": 3.5, "d31": 2.2, "d33": -8.6}, "elastic_constants_GPa": {"C11": 120, "C12": 37.9, "C13": 47.7, "C33": 123, "C44": 42.1}}, "structure": {"cell": {"a": 9.484, "c": 6.123}, "sites": [["Er", "6c", 0.1559, 0.3766, 0], ["Ni", "2a", 0, 0, 0.3358], ["Ga", "2b", "1/3", "2/3", 0.4273], ["S", "2b", "1/3", "2/3", 0.7933], ["S", "6c", 0.087, 0.567, 0.2671], ["S", "6c", 0.1027, 0.2336, 0.5962]], "relaxed_in": "r²SCAN", "starting_structure": "a calculated one from the Materials Project"}, "ground_state": {"method": "r²SCAN", "program": "our DFT code", "energy_above_hull_meV_per_atom": 14, "magnetic_order_without_4f_moments": "antiferromagnetic"}, "notes_on_the_results": {"notes": ["Perturbation theory here doesn't take r²SCAN with spin, so the electronic permittivity, on which k² and g rest in part, is HSE06's. The field's k-mesh was a little too coarse. So HSE06's response is corrected by half of the change that PBEsol+U shows from that mesh to a converged one, since HSE06's electronic permittivity changed by about that share in our tests. Uncorrected, the mean electronic permittivity is 6.46. In our tests HSE06's electronic permittivity was 5% below the measured one in MnO, and 7 to 25% below PBEsol+U's in four oxides.", "The longitudinal e is largest in size along c, at −0.85 C/m². Of that, −0.06 comes from the electrons with the atoms held, and −0.79 from the atoms' shifts, to which the vibration at 205 cm⁻¹ (70% S, 17% Ni and 10% Er, by kinetic energy) gives −0.60.", "A plate's most nearly longitudinal thickness vibration has a coupling k² of up to 4.3%, with the plate's normal along c. Along it, the static permittivity with the cell held is 14.9, and the stiffness against stretching is 123 GPa. A shear thickness vibration's k² is up to 2.2%, with the normal along any direction 33° from c. Its motion is along (x, y, z) = (0.84, −0.01, −0.54) if the normal lies between x and z, with an e of 0.34 C/m² in size and a stiffness at zero field of 37.9 GPa. The static permittivity along that normal is 14.9.", "In a film that its substrate holds in the plane, the transverse coefficient e₃₁,f, which is the charge on its faces for a stretch in the plane, is up to 0.44 C/m² in size, with the film's normal along any direction 58° from c. With that normal, e₃₁,f is −0.44 C/m² for a stretch along (x, y, z) = (−0.53, −0.05, 0.85) if the normal lies between x and z, against −0.01 for one across that. Of the −0.44, −0.08 comes from the electrons with the atoms held, and −0.36 from the atoms' shifts, to which the vibration at 205 cm⁻¹ (70% S, 17% Ni and 10% Er, by kinetic energy) gives −0.21. The harvesting figure e₃₁,f²/ε is up to 1.5 GPa, with the normal along any direction 58° from c, where the film's relative permittivity is 15.0.", "In size, the largest longitudinal d is 8.6 pC/N, along c. The largest voltage coefficient g of a plate with electrodes on its faces, which is d over the free crystal's permittivity, both along its normal, is 62.1 mV m/N, along c. The largest shear coefficient of any cut is 9.1 pC/N in size, with the field along any direction 33° from c, and the shear in a plane that contains the field. The hydrostatic coefficient, which is the polarisation that an equal pressure on all sides gives, is 4.2 pC/N in size. For a field along the polar axis, in whichever sense gives the larger result, the least of the three principal strain coefficients is −2.2 pC/N.", "A comparison in PBEsol, with a U of 6.2 eV on Ni, on the crystal relaxed again, gave no result. One of its runs stopped before its end. That relaxation, and any run in PBEsol with phonons or Berry phases, count in this record's times, but not in its values.", "The remaining notes are on the crystal's structure and ground state.", "Without a U, the gap in r²SCAN of a compound with moments on an open d shell can be several times too narrow."]}, "run_times": {"this_property": ["Our DFT code, r²SCAN finite-difference Γ-point phonons with their ground state (24 atoms, 45 k-points, spin-polarised): 26 min on 16 vCPUs (AMD EPYC).", "Our DFT code, r²SCAN single point with Berry-phase polarisation, 30 runs (24 atoms, spin-polarised): from 17 s (45 k-points) to 82 s (96 k-points) on 16 vCPUs, summing to 19 min.", "Our DFT code, HSE06 single point (24 atoms, 12 k-points, spin-polarised): 4.4 min on 16 vCPUs (AMD EPYC).", "Our DFT code, HSE06 DFPT permittivity and Born charges with their ground state (24 atoms, 12 k-points, spin-polarised): 27 min on 32 vCPUs (AMD EPYC).", "Our DFT code, PBEsol+U single point (24 atoms, 36 k-points, spin-polarised): 84 s on 4 vCPUs (AMD EPYC).", "Our DFT code, PBEsol+U single point, 2 runs (24 atoms, 96 k-points, spin-polarised): 47 to 58 s each on 16 vCPUs (AMD EPYC).", "Our DFT code, PBEsol+U single point with band energies, 6 runs (24 atoms, 96 k-points, spin-polarised): from 47 s (bands at 9 k-points) to 94 s (bands at 59 k-points) on 16 vCPUs (AMD EPYC), summing to 7.0 min.", "Our DFT code, PBEsol+U DFPT permittivity and Born charges with their ground state (24 atoms, 12 k-points, spin-polarised): 1.8 min on 16 vCPUs (AMD EPYC).", "Our DFT code, PBEsol+U DFPT permittivity and Born charges with their ground state (24 atoms, 45 k-points, 288-point k-mesh for the field's response in a reduced basis, spin-polarised): 9.0 min on 32 vCPUs (Intel Xeon).", "Our DFT code, PBEsol+U relaxation (24 atoms, 36 k-points, spin-polarised, 8 steps): 3.0 min on 16 vCPUs (AMD EPYC).", "Our DFT code, PBEsol+U DFPT Γ-point phonons, permittivity and Born charges with their ground state, unfinished (24 atoms, 45 k-points, spin-polarised): 75 min on 16 vCPUs (AMD EPYC).", "Together these used 56 vCPU-hours."]}}